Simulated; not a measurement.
{"formula": "La4YGa5", "space_group": "P4/mmm", "property": "orbital make-up of the electronic states", "method": {"name": "r²SCAN, with Löwdin's projections of the states", "program": "our DFT code", "known_error": "In our tests on 61 crystals, our DFT code and VASP agreed within 0.05 eV on a centre and 1 point on a share nine times in ten, but another choice of orbitals often changes a share by 10 to 60% of itself, and typically moves a centre by 0.1 eV, or by 0.3 for an early metal's d and 0.7 for a metal's p."}, "notes": ["Our DFT code projects the states on free atoms' orbitals, made orthogonal by Löwdin's method, and our own script averages over energy, so counts and shares are approximate.", "A shell's centre is the mean energy of the middle 80% of its filled states, over all its element's atoms, and its marks are the means around their 10% and 90% points. Its count includes its share of the bonds, so a formally empty shell has one too.", "Energies are from the Fermi level, and states are counted down to −12 eV, or −17 for La 5d, Y 4d, Ga 4s and Ga 4p. A shell may have gaps between its marks, so its centre is a mean and needn't be a level. Weight in a distant band can pull a mark far out, and the centre too.", "Densities of states are of both spins, and are converged to about 5%, except beside narrow peaks and in dips. Those at the Fermi level are averaged over about 0.1 eV, so beside a steep edge they take in its tail.", "The rest of the states lies in shells that aren't named, such as most elements' outer s, or in no orbital, as between the atoms. Most metals' empty p shells aren't projected on, so their neighbours' counts and shares take in part of that weight.", "The d shells of La and Y are wide enough to take in part of the neighbours' states, so their weight in the filled states and at the Fermi level can be too high.", "The f shell of La is empty in the free atom, so its count is mixed in from other states, and its weight in the filled states and at the Fermi level depends much on the projection."], "values": {"filled_shells": {"La 5d": {"electrons_per_atom": 2.2, "centre_eV": -1.91, "lower_mark_eV": -5.9, "upper_mark_eV": -0.3}, "La 4f": {"electrons_per_atom": 0.2, "centre_eV": -1.02, "lower_mark_eV": -3.6, "upper_mark_eV": -0.2}, "Y 4d": {"electrons_per_atom": 2.0, "centre_eV": -2.17, "lower_mark_eV": -6.0, "upper_mark_eV": -0.3}, "Ga 4s": {"electrons_per_atom": 1.2, "centre_eV": -5.95, "lower_mark_eV": -6.9, "upper_mark_eV": -4.0}, "Ga 4p": {"electrons_per_atom": 1.9, "centre_eV": -1.54, "lower_mark_eV": -3.8, "upper_mark_eV": -0.4}}, "states_at_the_fermi_level_per_eV_per_atom": 0.45, "mean_states_per_eV_per_atom_in_ranges_from_the_fermi_level": {"−1.5 to 0 eV": 0.72, "−0.3 to 0 eV": 0.66, "0 to 0.3 eV": 0.35, "0 to 1.5 eV": 1.0}, "shares_at_the_fermi_level_percent": {"La 5d": 48, "Ga 4p": 29, "Y 4d": 9, "La 4f": 7, "Ga 4s": 4, "the rest": 3}, "states_at_the_fermi_level_per_eV_per_atom_of_its_element": {"La 5d": 0.54, "La 4f": 0.074, "Y 4d": 0.4, "Ga 4s": 0.039, "Ga 4p": 0.26}}, "structure": {"cell": {"a": 3.719, "c": 18.765}, "sites": [["La", "2g", 0, 0, 0.1928], ["La", "2g", 0, 0, 0.3978], ["Y", "1a", 0, 0, 0], ["Ga", "1d", 0.5, 0.5, 0.5], ["Ga", "2h", 0.5, 0.5, 0.086], ["Ga", "2h", 0.5, 0.5, 0.295]], "relaxed_in": "r²SCAN", "starting_structure": "a calculated one from the Alexandria database"}, "ground_state": {"method": "r²SCAN", "program": "our DFT code", "energy_above_hull_meV_per_atom": 74, "magnetic_order": "none"}, "notes_on_the_results": {"notes": ["Within 1.5 eV of the Fermi level the density of states, per eV and atom and averaged over about 0.1 eV, is highest (1.67) at +1.10 eV. Within 1.5 eV of the Fermi level it is lowest (0.31) at +0.30 eV."]}, "run_times": {"this_property": ["Our DFT code, r²SCAN single point with density of states (10 atoms, 300 k-points, 1,296-point k-mesh for the density of states): 31 s on 16 vCPUs (AMD EPYC)."]}}